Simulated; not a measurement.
{"material": "CaHf₀.₅Ti₀.₅O₃/YAl₀.₅Lu₀.₅O₃ on SrTiO₃(001)", "family": "junctions of perovskite oxides", "design": {"substrate": "SrTiO3", "face": "001", "first": "CaHf0.5Ti0.5O3", "second": "YAl0.5Lu0.5O3"}, "junction": "CaHf₀.₅Ti₀.₅O₃/YAl₀.₅Lu₀.₅O₃ on SrTiO₃(001)", "structure": "perovskite", "substrate": "SrTiO₃", "face": "(001)", "method": {"program": "dft", "version": "0.2.0 for most permittivities and relaxations of superlattices", "settings": "PAW at 520 eV. Each layer is relaxed in r²SCAN as a strained bulk crystal. Its band edges are those of a dielectric-dependent hybrid, which is PBE0 with its share of exact exchange set once to the inverse of the layer's electronic permittivity in r²SCAN. r²SCAN adds the shifts from a finer k-mesh and from spin–orbit coupling. The potentials at the atoms of an r²SCAN superlattice line up the two layers, whose middles are held while the interfaces relax, and the barriers are the mean of its two interfaces'."}, "check_against_measurements": {"summary": "The barrier for holes was compared with five measured junctions (Schafranek et al., 2011; Treske et al., 2015; Baniecki et al., 2017; Kim et al., 2019; Hoffmann et al., 2026), which are too few for a verdict. Two of the five are photoemission values that their authors think 0.3 and 0.4 eV too small, and two more junctions were left out since laboratories disagree. Its mean error was 0.58 eV in a value, more than the measured values' mean size of 0.34 eV, and 0.43 eV in a change between two junctions, which beats predicting no change (0.73 eV) only through one of the five. Two barriers calculated as 1.1 eV were measured as 0.16 and 0.30 eV, and one calculated as −0.54 eV as 0.15 eV. HSE06, which hadn't been chosen beforehand, did better on the same five, with 0.37 eV in a value and 0.16 eV in a change. The barrier for electrons did worse than predicting no change, with a mean error of 1.2 eV on six junctions, whose values were derived from valence offsets and gaps, or from tunnelling fits that their authors call underestimates (Kim et al., 2017 and 2019; Cho et al., 2021). Alloys and the gaps are unchecked.", "properties": {"barrier for holes": {"bar": "missed, with too few cases, an error in a change of 0.43 eV, against a bar of 0.35 and 0.73 for predicting no change, and an error in a value of 0.58 eV, against a bar of 0.17", "least_change_taken_as_resolved": "0.75 eV"}}, "failed": {"barrier for electrons": "an error in a change of 0.83 eV, against a bar of 0.13 and 0.27 for predicting no change"}}, "warnings": "An alloy is one small ordered cell, the interfaces are undoped, and the atoms don't vibrate. Whether a layer could be grown, or would relax its strain, separate or take another structure, is untested. Each bulk layer keeps a centre of inversion, so a ferroelectric is calculated unpolarised. The superlattice's free planes can polarise. In five junctions with a titanate, barring their moves in the plane changed the r²SCAN line-up by up to 0.05 eV. Relaxed in the DFT code's r²SCAN, eleven alloys' lattice constants lay from 0.1% below to 0.8% above the interpolated ones, so an alloy's strains can be out by that much. Two B cations in equal amounts are in rock-salt order, whose gap may be far from a random alloy's. The layers share an AO plane at one interface and a BO₂ plane at the other, and the barriers are the mean of the two. Those planes leave no charge even where the cations' valences differ, so any electron gas is left out.", "definitions": "The barrier for electrons is the second layer's conduction edge less the first's, and that for holes is the first's valence edge less the second's. Of the four methods, the last is the result, and the only one that the check against measurements speaks of. The substrate only sets the lattice in the plane. Strain is positive under tension, against a lattice that in an alloy is interpolated linearly between calculated ones.", "barriers_from_the_first_layer_into_the_second_eV": {"r²SCAN": {"electrons": 2.641, "holes": -0.723}, "HSE06": {"electrons": 2.519, "holes": -0.526}, "dielectric-dependent hybrid": {"electrons": 2.671, "holes": -0.298}, "that hybrid with spin–orbit coupling": {"electrons": 2.674, "holes": -0.429}}, "calculated_alignment": "staggered (type II)", "layers": [{"material": "CaHf₀.₅Ti₀.₅O₃", "is_an_ordered_model_of_an_alloy": true, "strains_along_the_cell_vectors_in_the_plane_percent": [0.05, 0.05], "principal_strains_in_the_plane_percent": [0.05, 0.05], "strain_along_the_growth_percent": -0.07, "mean_bonds_A": {"Hf–O": 2.071, "Ti–O": 1.967}, "mean_B_O_B_angles_degrees": {"in the plane": 150.6, "across the plane": 149.9}, "electronic_permittivity_r2scan": 4.76, "share_of_exact_exchange": 0.21, "orbitals_of_the_edges_r2scan": {"valence": {"O 2p": 0.987}, "conduction": {"O 2p": 0.04, "Hf 5d": 0.199, "Ti 3d": 0.759}}, "gap_eV": {"r²SCAN": 3.407, "HSE06": 4.585, "dielectric-dependent hybrid": 4.938, "that hybrid with spin–orbit coupling": 4.915}, "structure_before_relaxing_A": {"symbols": ["O", "O", "O", "O", "O", "O", "O", "O", "O", "O", "O", "O", "Hf", "Ti", "Ti", "Hf", "Ca", "Ca", "Ca", "Ca"], "cell": [[5.524, 0.0, 0.0], [0.0, 5.524, 0.0], [0.0, 0.0, 7.805455]], "positions": [[1.2429, 1.5191, -0.195133], [4.0049, 1.2429, 0.195133], [1.5191, 4.2811, -0.195133], [4.2811, 4.0049, 0.195133], [0.276204, 0.0, 1.951364], [2.485796, 2.762, 1.951364], [1.2429, 1.5191, 4.097861], [4.0049, 1.2429, 3.707595], [1.5191, 4.2811, 4.097861], [4.2811, 4.0049, 3.707595], [-0.276204, 0.0, 5.854092], [3.038204, 2.762, 5.854092], [0.0, 0.0, 0.0], [2.762, 2.762, 0.0], [0.0, 0.0, 3.902728], [2.762, 2.762, 3.902728], [2.762, 0.0, 1.951364], [0.0, 2.762, 1.951364], [2.762, 0.0, 5.854092], [0.0, 2.762, 5.854092]]}, "structure_after_relaxing_A": {"symbols": ["O", "O", "O", "O", "O", "O", "O", "O", "O", "O", "O", "O", "Hf", "Ti", "Ti", "Hf", "Ca", "Ca", "Ca", "Ca"], "cell": [[5.524, 0.0, 0.0], [0.0, 5.524, 0.0], [-0.033418, 0.0, 7.802737]], "positions": [[1.144023, 1.660977, 7.430006], [3.850827, 1.166321, 0.372572], [1.639755, 4.357679, 7.430165], [4.34656, 3.863023, 0.372731], [0.492695, 0.150277, 2.0059], [2.252596, 2.912277, 1.895469], [1.072119, 1.595679, 4.273941], [3.922732, 1.101023, 3.528638], [1.567851, 4.422977, 4.274099], [4.418464, 3.928321, 3.528796], [4.997887, -0.150277, 5.796837], [3.237987, 2.611723, 5.907268], [0.0, 0.0, 0.0], [2.762, 2.762, 0.0], [-0.016709, 0.0, 3.901368], [2.745291, 2.762, 3.901368], [2.805157, -0.238313, 1.939254], [-0.059866, 2.523687, 1.962115], [2.685426, 0.238313, 5.863483], [0.026448, 3.000313, 5.840622]]}}, {"material": "YAl₀.₅Lu₀.₅O₃", "is_an_ordered_model_of_an_alloy": true, "strains_along_the_cell_vectors_in_the_plane_percent": [0.49, 0.49], "principal_strains_in_the_plane_percent": [0.49, 0.49], "strain_along_the_growth_percent": 0.19, "mean_bonds_A": {"Al–O": 1.938, "Lu–O": 2.186}, "warning": "The spin–orbit shift of a valence edge with Lu 4f in it is r²SCAN's, and is too large. In LaLuO₃ the DFT code gives 0.21 eV in r²SCAN, and 0.04 eV in the hybrid itself.", "mean_B_O_B_angles_degrees": {"in the plane": 143.6, "across the plane": 139.5}, "electronic_permittivity_r2scan": 4.04, "share_of_exact_exchange": 0.247, "orbitals_of_the_edges_r2scan": {"valence": {"O 2p": 0.803, "Lu 4f": 0.171, "Y 4d": 0.019}, "conduction": {"O 2s": 0.013, "O 2p": 0.07, "Al 3p": 0.013, "Lu 5d": 0.3, "Y 4d": 0.599}}, "gap_eV": {"r²SCAN": 5.325, "HSE06": 6.578, "dielectric-dependent hybrid": 7.311, "that hybrid with spin–orbit coupling": 7.161}, "structure_before_relaxing_A": {"symbols": ["O", "O", "O", "O", "O", "O", "O", "O", "O", "O", "O", "O", "Al", "Lu", "Lu", "Al", "Y", "Y", "Y", "Y"], "cell": [[5.524, 0.0, 0.0], [0.0, 5.524, 0.0], [0.0, 0.0, 7.751179]], "positions": [[1.2429, 1.5191, -0.193778], [4.0049, 1.2429, 0.193778], [1.5191, 4.2811, -0.193778], [4.2811, 4.0049, 0.193778], [0.276202, 0.0, 1.937795], [2.485798, 2.762, 1.937795], [1.2429, 1.5191, 4.069367], [4.0049, 1.2429, 3.681812], [1.5191, 4.2811, 4.069367], [4.2811, 4.0049, 3.681812], [-0.276202, 0.0, 5.813384], [3.038202, 2.762, 5.813384], [0.0, 0.0, 0.0], [2.762, 2.762, 0.0], [0.0, 0.0, 3.87559], [2.762, 2.762, 3.87559], [2.762, 0.0, 1.937795], [0.0, 2.762, 1.937795], [2.762, 0.0, 5.813384], [0.0, 2.762, 5.813384]]}, "structure_after_relaxing_A": {"symbols": ["O", "O", "O", "O", "O", "O", "O", "O", "O", "O", "O", "O", "Al", "Lu", "Lu", "Al", "Y", "Y", "Y", "Y"], "cell": [[5.524, 0.0, 0.0], [0.0, 5.524, 0.0], [0.136877, 0.0, 7.789133]], "positions": [[1.109846, 1.600965, 7.3019], [3.978275, 1.01995, 0.495], [1.682602, 4.50405, 7.294134], [4.551032, 3.923035, 0.487234], [0.699918, 0.257531, 1.813202], [2.130521, 3.019531, 2.081364], [1.284713, 1.74205, 4.389566], [3.803407, 1.161035, 3.407333], [1.85747, 4.362965, 4.3818], [4.376164, 3.78195, 3.399567], [4.960959, -0.257531, 5.975931], [3.530357, 2.504469, 5.707769], [0.0, 0.0, -0.0], [2.762, 2.762, -0.0], [0.068439, 0.0, 3.894567], [2.830439, 2.762, 3.894567], [2.885984, -0.306116, 1.980982], [-0.055545, 2.455884, 1.913585], [2.774894, 0.306116, 5.808151], [0.192422, 3.068116, 5.875549]]}}], "superlattice": {"thicknesses_A": {"CaHf₀.₅Ti₀.₅O₃": 21.5, "YAl₀.₅Lu₀.₅O₃": 25.3}, "atoms_held": [1, 3, 6, 8, 11, 14, 17, 20, 23, 26, 29, 31, 34, 36, 39, 42, 45, 48, 51, 53, 56, 59, 63, 66, 70, 73, 76, 79, 82, 85, 89, 92, 95, 98, 102, 105, 108, 111, 115, 118], "structure_before_relaxing_A": {"symbols": ["O", "O", "O", "O", "O", "O", "O", "O", "O", "O", "O", "O", "O", "O", "O", "O", "O", "O", "O", "O", "O", "O", "O", "O", "O", "O", "O", "O", "O", "O", "O", "O", "O", "Hf", "Hf", "Hf", "Ti", "Ti", "Ti", "Ti", "Ti", "Hf", "Hf", "Hf", "Ca", "Ca", "Ca", "Ca", "Ca", "Ca", "Ca", "Ca", "Ca", "Ca", "Ca", "O", "O", "O", "O", "O", "O", "O", "O", "O", "O", "O", "O", "O", "O", "O", "O", "O", "O", "O", "O", "O", "O", "O", "O", "O", "O", "O", "O", "O", "O", "O", "O", "O", "O", "O", "O", "O", "O", "O", "Al", "Al", "Al", "Lu", "Lu", "Lu", "Lu", "Lu", "Lu", "Lu", "Al", "Al", "Al", "Y", "Y", "Y", "Y", "Y", "Y", "Y", "Y", "Y", "Y", "Y", "Y", "Y"], "cell": [[5.524, 0.0, 0.0], [0.0, 5.524, 0.0], [0.352951, 0.0, 46.772209]], "positions": [[1.530392, 1.660977, 46.399478], [1.144023, 1.660977, 7.430006], [1.110605, 1.660977, 15.232743], [3.817409, 1.166321, 8.175309], [3.783991, 1.166321, 15.978046], [2.026123, 4.357679, 46.399637], [1.639755, 4.357679, 7.430165], [1.606337, 4.357679, 15.232902], [4.313142, 3.863023, 8.175468], [4.279724, 3.863023, 15.978205], [0.492695, 0.150277, 2.0059], [0.459277, 0.150277, 9.808637], [0.425859, 0.150277, 17.611374], [2.252596, 2.912277, 1.895469], [2.219178, 2.912277, 9.698206], [2.18576, 2.912277, 17.500943], [1.072119, 1.595679, 4.273941], [1.038701, 1.595679, 12.076678], [1.005283, 1.595679, 19.879415], [3.922732, 1.101023, 3.528638], [3.889314, 1.101023, 11.331375], [3.855896, 1.101023, 19.134112], [1.567851, 4.422977, 4.274099], [1.534433, 4.422977, 12.076836], [1.501015, 4.422977, 19.879573], [4.418464, 3.928321, 3.528796], [4.385046, 3.928321, 11.331533], [4.351628, 3.928321, 19.13427], [4.997887, 5.373723, 5.796837], [4.964469, 5.373723, 13.599574], [3.237987, 2.611723, 5.907268], [3.204569, 2.611723, 13.710005], [3.171151, 2.611723, 21.512742], [-0.0, 0.0, 0.0], [5.490582, 0.0, 7.802737], [5.457164, 0.0, 15.605474], [2.728582, 2.762, 7.802737], [2.695164, 2.762, 15.605474], [5.507291, 0.0, 3.901368], [5.473873, 0.0, 11.704105], [5.440455, 0.0, 19.506842], [2.745291, 2.762, 3.901368], [2.711873, 2.762, 11.704105], [2.678455, 2.762, 19.506842], [2.805157, 5.285687, 1.939254], [2.771739, 5.285687, 9.741991], [2.738321, 5.285687, 17.544728], [5.464134, 2.523687, 1.962115], [5.430716, 2.523687, 9.764852], [5.397298, 2.523687, 17.567589], [2.685426, 0.238313, 5.863483], [2.652008, 0.238313, 13.66622], [5.550448, 3.000313, 5.840622], [5.51703, 3.000313, 13.643359], [5.483612, 3.000313, 21.446096], [0.915289, 1.600965, 22.917577], [1.052166, 1.600965, 30.70671], [1.189043, 1.600965, 38.495843], [3.920595, 1.01995, 23.89981], [4.057472, 1.01995, 31.688943], [4.194349, 1.01995, 39.478076], [3.978275, 1.01995, 0.495], [1.488045, 4.50405, 22.909811], [1.624922, 4.50405, 30.698944], [1.761799, 4.50405, 38.488077], [4.493352, 3.923035, 23.892044], [4.630229, 3.923035, 31.681177], [4.767106, 3.923035, 39.47031], [4.551032, 3.923035, 0.487234], [0.642238, 0.257531, 25.218012], [0.779115, 0.257531, 33.007145], [0.915992, 0.257531, 40.796278], [2.072841, 3.019531, 25.486174], [2.209718, 3.019531, 33.275307], [2.346595, 3.019531, 41.06444], [1.227033, 1.74205, 27.794376], [1.36391, 1.74205, 35.583509], [1.500787, 1.74205, 43.372642], [3.745727, 1.161035, 26.812143], [3.882604, 1.161035, 34.601276], [4.019481, 1.161035, 42.390409], [1.79979, 4.362965, 27.78661], [1.936667, 4.362965, 35.575743], [2.073544, 4.362965, 43.364876], [4.318484, 3.78195, 26.804377], [4.455361, 3.78195, 34.59351], [4.592238, 3.78195, 42.382643], [4.766402, 5.266469, 21.591608], [4.903279, 5.266469, 29.380741], [5.040156, 5.266469, 37.169874], [5.177033, 5.266469, 44.959007], [3.472677, 2.504469, 29.112579], [3.609554, 2.504469, 36.901712], [3.746431, 2.504469, 44.690845], [5.46632, 0.0, 23.40481], [5.603197, 0.0, 31.193943], [5.740074, 0.0, 38.983076], [2.70432, 2.762, 23.40481], [2.841197, 2.762, 31.193943], [2.978074, 2.762, 38.983076], [2.762, 2.762, -0.0], [5.534759, 0.0, 27.299377], [5.671636, 0.0, 35.08851], [5.808513, 0.0, 42.877643], [2.772759, 2.762, 27.299377], [2.909636, 2.762, 35.08851], [3.046513, 2.762, 42.877643], [2.828304, 5.217884, 25.385792], [2.965181, 5.217884, 33.174925], [3.102058, 5.217884, 40.964058], [5.410775, 2.455884, 25.318395], [5.547652, 2.455884, 33.107528], [5.684529, 2.455884, 40.896661], [2.580337, 0.306116, 21.423828], [2.717214, 0.306116, 29.212961], [2.854091, 0.306116, 37.002094], [2.990968, 0.306116, 44.791227], [5.658742, 3.068116, 29.280359], [5.795619, 3.068116, 37.069492], [0.408496, 3.068116, 44.858625]]}, "structure_after_relaxing_A": {"symbols": ["O", "O", "O", "O", "O", "O", "O", "O", "O", "O", "O", "O", "O", "O", "O", "O", "O", "O", "O", "O", "O", "O", "O", "O", "O", "O", "O", "O", "O", "O", "O", "O", "O", "Hf", "Hf", "Hf", "Ti", "Ti", "Ti", "Ti", "Ti", "Hf", "Hf", "Hf", "Ca", "Ca", "Ca", "Ca", "Ca", "Ca", "Ca", "Ca", "Ca", "Ca", "Ca", "O", "O", "O", "O", "O", "O", "O", "O", "O", "O", "O", "O", "O", "O", "O", "O", "O", "O", "O", "O", "O", "O", "O", "O", "O", "O", "O", "O", "O", "O", "O", "O", "O", "O", "O", "O", "O", "O", "O", "Al", "Al", "Al", "Lu", "Lu", "Lu", "Lu", "Lu", "Lu", "Lu", "Al", "Al", "Al", "Y", "Y", "Y", "Y", "Y", "Y", "Y", "Y", "Y", "Y", "Y", "Y", "Y"], "cell": [[5.524, 0.0, 0.0], [0.0, 5.524, 0.0], [0.352951, 0.0, 46.772209]], "positions": [[1.379983, 1.534994, 46.122112], [1.144023, 1.660977, 7.430006], [1.107553, 1.659667, 15.227757], [3.817409, 1.166321, 8.175309], [3.779758, 1.166697, 15.968919], [1.913612, 4.386299, 46.076692], [1.639755, 4.357679, 7.430165], [1.606825, 4.358791, 15.228294], [4.313142, 3.863023, 8.175468], [4.274498, 3.85773, 15.967077], [0.463212, 0.18253, 2.021139], [0.459277, 0.150277, 9.808637], [0.423981, 0.152107, 17.612251], [2.191695, 3.005064, 2.013237], [2.219178, 2.912277, 9.698206], [2.166488, 2.914551, 17.486143], [1.069509, 1.613921, 4.31303], [1.038701, 1.595679, 12.076678], [1.042024, 1.550907, 19.929813], [3.926253, 1.144257, 3.585557], [3.889314, 1.101023, 11.331375], [3.83772, 1.07069, 19.092745], [1.560622, 4.464644, 4.333179], [1.534433, 4.422977, 12.076836], [1.537536, 4.432616, 19.948196], [4.406178, 3.965051, 3.585696], [4.385046, 3.928321, 11.331533], [4.367192, 3.912119, 19.094891], [4.980714, 5.387237, 5.816291], [4.964469, 5.373723, 13.599574], [3.24559, 2.622684, 5.943793], [3.204569, 2.611723, 13.710005], [3.265249, 2.484003, 21.392632], [-0.087756, -0.068579, 0.009217], [5.490582, 0.0, 7.802737], [5.457359, -0.007489, 15.620153], [2.728582, 2.762, 7.802737], [2.691657, 2.757336, 15.590614], [5.496053, 0.005744, 3.941538], [5.473873, 0.0, 11.704105], [5.354111, 0.004932, 19.565407], [2.729238, 2.787028, 3.948137], [2.711873, 2.762, 11.704105], [2.677688, 2.777103, 19.476143], [2.735153, 5.328183, 2.122869], [2.771739, 5.285687, 9.741991], [2.712864, 5.285732, 17.505156], [5.489379, 2.515766, 2.115389], [5.430716, 2.523687, 9.764852], [5.392748, 2.506206, 17.534795], [2.684382, 0.263184, 5.90864], [2.652008, 0.238313, 13.66622], [5.538939, 3.009042, 5.881944], [5.51703, 3.000313, 13.643359], [5.500701, 3.045834, 21.523267], [0.983387, 1.534325, 22.932051], [1.052166, 1.600965, 30.70671], [1.183902, 1.590703, 38.476764], [3.961147, 1.026021, 23.879152], [4.057472, 1.01995, 31.688943], [4.178951, 0.991441, 39.431067], [3.651243, 0.806692, 0.332848], [1.512256, 4.506337, 22.955471], [1.624922, 4.50405, 30.698944], [1.766065, 4.491406, 38.466596], [4.487265, 3.96751, 23.874262], [4.630229, 3.923035, 31.681177], [4.771961, 3.893154, 39.419745], [4.685102, 3.597556, 0.33353], [0.656854, 0.265562, 25.244587], [0.779115, 0.257531, 33.007145], [0.905494, 0.224334, 40.726243], [2.067342, 3.027225, 25.509408], [2.209718, 3.019531, 33.275307], [2.33884, 2.985955, 41.010946], [1.238734, 1.744614, 27.810333], [1.36391, 1.74205, 35.583509], [1.492914, 1.688146, 43.269095], [3.760926, 1.179334, 26.796688], [3.882604, 1.161035, 34.601276], [4.015723, 1.124711, 42.314404], [1.80358, 4.367274, 27.801954], [1.936667, 4.362965, 35.575743], [2.059868, 4.32409, 43.262148], [4.319014, 3.79721, 26.796821], [4.455361, 3.78195, 34.59351], [4.587946, 3.735826, 42.298927], [4.819536, 5.356291, 21.403785], [4.902276, 5.268121, 29.384779], [5.040156, 5.266469, 37.169874], [5.102988, 5.178122, 44.806607], [3.482381, 2.506375, 29.112692], [3.609554, 2.504469, 36.901712], [3.749422, 2.459367, 44.604366], [5.518069, 0.006837, 23.444776], [5.603197, 0.0, 31.193943], [5.733112, -0.018786, 38.947116], [2.686646, 2.752317, 23.444836], [2.841197, 2.762, 31.193943], [2.978044, 2.745099, 38.955157], [2.776748, 2.74929, -0.051294], [5.543929, 0.011749, 27.310392], [5.671636, 0.0, 35.08851], [5.796811, -0.05324, 42.772051], [2.77657, 2.770311, 27.309086], [2.909636, 2.762, 35.08851], [3.046737, 2.728776, 42.803126], [2.849222, 5.224952, 25.380707], [2.965181, 5.217884, 33.174925], [3.083774, 5.186946, 40.906289], [5.404332, 2.472049, 25.313569], [5.547652, 2.455884, 33.107528], [5.687647, 2.418382, 40.834509], [2.534455, 0.278746, 21.488654], [2.718864, 0.308678, 29.223421], [2.854091, 0.306116, 37.002094], [2.961426, 0.299951, 44.694874], [5.664056, 3.073166, 29.286404], [5.795619, 3.068116, 37.069492], [0.40692, 3.00129, 44.737388]]}}, "run_times": ["r²SCAN relaxation of a strained layer in the DFT code, 4 runs (20 atoms): 53 to 80 s each on 16 vCPUs (AMD EPYC, Intel Xeon).", "r²SCAN bands and permittivity of a strained layer in the DFT code, 2 runs (20 atoms): 67 to 120 s each on 16 vCPUs (AMD EPYC, Intel Xeon).", "r²SCAN, HSE06, dielectric-dependent hybrid and spin–orbit levels of a strained layer in the DFT code, 2 runs (20 atoms): 192 to 250 s each on 16 vCPUs (Intel Xeon).", "r²SCAN relaxation of the superlattice (120 atoms): 468 s on 16 vCPUs (Intel Xeon)."]}